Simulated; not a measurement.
{"formula": "Cs2TeBr6", "space_group": "Fm-3m", "property": "Seebeck coefficient against doping and temperature", "of": {"carriers": "electrons"}, "method": {"name": "Boltzmann equation at a constant relaxation time, on r²SCAN's bands with spin–orbit coupling and without rVV10", "program": "The DFT code and BoltzTraP2 26.3.1", "known_error": "In our only tests with gaps over 1 eV in r²SCAN, on three oxides and TiCoSb, whose gaps reach 2.2 eV, it fell short of all 14 measured coefficients, typically by a third."}, "notes": ["BoltzTraP2 interpolated the bands from 87 k-points that symmetry leaves distinct, and misses further points near the edges by about 1 meV.", "Each mass is that of one parabolic band with as many electrons and the same conductivity or Seebeck coefficient.", "While one sign of carrier conducts, the coefficient depends on how the relaxation time changes with energy, and not on its length. The second set of values has scattering in proportion to the density of states, which in doped crystals missed measurements by more, nearly always falling short, and sometimes had the wrong sign.", "The highest power factor is sought among the dopings of 10¹⁷ to 10²¹ per cm³ that give the coefficient the carriers' own sign, and leave the Fermi level within 0.5 eV of the gap.", "Doping only moves the Fermi level in the static crystal's bands, which is crude at 10²¹ per cm³. Phonon drag and polarons are left out, and whether the crystal can be so doped or so heated isn't calculated.", "The remaining notes are on the crystal's structure and ground state.", "The gap of a halide in r²SCAN+rVV10 is typically 25 to 35% too narrow, by our tests."], "values": {"net_doping_per_cm3": [1e+18, 1e+19, 1e+20, 1e+21], "seebeck_coefficient_microvolt_per_K": {"300 K": [-514, -318, -140, -36], "600 K": [-606, -409, -218, -63], "900 K": [-656, -458, -262, -83]}, "seebeck_coefficient_with_scattering_by_density_of_states_microvolt_per_K": {"300 K": [-458, -264, -95, 17], "600 K": [-545, -348, -158, -4], "900 K": [-595, -397, -202, -28]}, "conductivity_over_relaxation_time_1e18_per_ohm_m_s": {"300 K": [0.059, 0.58, 5.6, 38], "600 K": [0.051, 0.51, 4.8, 32], "900 K": [0.041, 0.41, 3.9, 27]}, "fermi_level_above_the_conduction_band_bottom_eV": {"300 K": [-0.09, -0.03, 0.05, 0.24], "600 K": [-0.24, -0.12, 0.01, 0.22], "900 K": [-0.42, -0.24, -0.05, 0.2]}, "conductivity_mass_in_electron_masses": {"300 K": [0.48, 0.48, 0.51, 0.75], "600 K": [0.56, 0.56, 0.58, 0.87], "900 K": [0.69, 0.69, 0.72, 1.0]}, "seebeck_mass_in_electron_masses": {"300 K": [1.2, 1.2, 1.2, 1.2], "600 K": [1.2, 1.2, 1.2, 1.1], "900 K": [1.2, 1.2, 1.2, 0.96]}, "highest_power_factor_over_relaxation_time_1e10_W_per_m_K2_s": {"300 K": 11, "600 K": 25, "900 K": 33}, "doping_at_that_power_factor_per_cm3": {"300 K": 1e+20, "600 K": 2e+20, "900 K": 3e+20}, "seebeck_coefficient_at_that_power_factor_microvolt_per_K": {"300 K": -138, "600 K": -158, "900 K": -179}, "gap_of_these_bands_eV": 2.03}, "structure": {"cell": {"a": 10.866}, "sites": [["Cs", "8c", 0.25, 0.25, 0.25], ["Te", "4a", 0, 0, 0], ["Br", "24e", 0.2499, 0, 0]], "relaxed_in": "r²SCAN+rVV10", "starting_structure": "a measured one from the Crystallography Open Database"}, "ground_state": {"method": "r²SCAN+rVV10", "program": "dft", "energy_above_hull_meV_per_atom": 0, "magnetic_order": "none"}, "notes_on_the_results": {"notes": ["The bands have a gap of 2.03 eV, against a gap of 2.12 eV without spin–orbit coupling.", "Within 0.3 eV of their bottom, the conduction bands have minima at L (4 valleys) and at Γ (one valley, 0.24 eV higher). Valleys with a barrier of under 15 meV between them count as one."]}, "run_times": {"this_property": ["r²SCAN single point, 2 runs (9 atoms): 5 s (3×3×3 k-mesh) and 6 s (5×5×5 k-mesh) on 4 vCPUs (AMD EPYC).", "r²SCAN single point with band energies, 2 runs (9 atoms, 3×3×3 k-mesh): 6 s (bands at 13 k-points) and 8 s (bands at 22 k-points) on 4 vCPUs (AMD EPYC).", "r²SCAN+SOC single point with band energies, 3 runs (9 atoms, 3×3×3 k-mesh): from 6 s (bands at 10 k-points) to 13 s (bands at 71 k-points) on 16 vCPUs (AMD EPYC), summing to 29 s.", "BoltzTraP2, band interpolation and Boltzmann transport (9 atoms, 10 bands, 87 irreducible k-points): 4 s on 4 vCPUs (AMD EPYC).", "BoltzTraP2, band interpolation and search for valleys (9 atoms, 10 bands, 87 irreducible k-points): 2 s on 4 vCPUs (AMD EPYC).", "Together these used 9.8 vCPU-minutes."]}}